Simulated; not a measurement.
{"formula": "TaW3", "space_group": "Cmcm", "property": "vacancy", "of": {"defect": "Ta vacancy", "ends_as": "W on Ta's site beside a vacancy of W", "charge": 0}, "method": {"name": "r²SCAN supercell, relaxed in a fixed cell", "program": "dft", "known_error": "In 25 pure metals the vacancy's energy was 0.3 eV from the measured one on average and up to 1.1 eV off; no alloy or metallic compound was checked, and of magnetic compounds only two oxides, whose O vacancies were 0.3 and 0.9 eV too high."}, "notes": ["It is in a supercell of 64 atoms that repeats every 11.1 Å.", "In the compound the chemical potential of Ta is at most its element's, and wherever it is lower, the vacancy costs less by as much.", "The values leave out spin–orbit coupling."], "caution": "Some of these results are doubtful; see the notes after them.", "values": {"formation_energy_with_its_atom_put_in_its_element_eV": 4.27, "the_same_with_no_atom_moved_eV": 5.28, "element_as": "bcc Ta (space group Im-3m)", "change_of_net_moment_muB": 0.0}, "structure": {"cell": {"a": 6.389, "b": 9.036, "c": 4.521}, "sites": [["Ta", "4c", 0, 0.1243, 0.25], ["W", "4c", 0, 0.6257, 0.25], ["W", "8g", 0.2473, 0.3749, 0.25]], "relaxed_in": "r²SCAN", "starting_structure": "a calculated one from the Alexandria database"}, "ground_state": {"method": "r²SCAN", "program": "dft", "energy_above_hull_meV_per_atom": 8, "magnetic_order": "none"}, "notes_on_the_results": {"notes": ["The energy with no atom moved is rough, since it adds the gain by relaxing as found on the relaxation's coarser k-points.", "Relaxing moves the nearest atoms: 12 W by up to 2.72 Å inwards; 2 Ta by under 0.01 Å. One W atom moves into the empty site and leaves its own, so the defect is an antisite beside a vacancy of W. The distances that shorten by 0.4 Å or more, to under 3.6 Å, are 3 W–W from 3.18 to 2.72 Å, 3 W–W from 4.52 to 2.76 Å, 1 W–W from 5.53 to 2.79 Å, 2 Ta–W from 5.29 to 3.21 Å and 1 W–W from 5.28 to 3.22 Å.", "The final run's finer k-points raised the vacancy's energy by 0.16 eV, which is included. A learned potential (PET-OMat) gave DFT its first guess. It also pushed the atoms around this vacancy to look for other minima, and the lowest that it reached in that way led DFT to the form that counts. Such a search can miss a still lower one. Also relaxed: the same site from its first guess, 0.80 eV higher (its largest move is W's 0.06 Å). That comparison is only on the relaxation's coarser k-points."]}, "run_times": {"this_property": ["The learned potential PET-OMat, relaxations of a supercell with a vacancy (63 atoms, 1 defect position): 78 s on 16 vCPUs (Intel Xeon).", "r²SCAN relaxation in a fixed cell, 3 runs (3×3×3 k-mesh, 4 steps): from 83 s (63 atoms) to 2.0 min (64 atoms) on 16 vCPUs (Intel Xeon), summing to 5.1 min.", "r²SCAN single point, 7 runs: from 12 s (8 atoms, 1,536 k-points) to 4.6 min (63 atoms, 192 k-points) on 16 vCPUs (Intel Xeon), summing to 15 min.", "r²SCAN single point (8 atoms, 216 k-points): 9 s on 4 vCPUs (Intel Xeon).", "Together these used 5.7 vCPU-hours.", "Its runs, timed or not, include those on the perfect crystal, but not any shared ones behind its element's energy."]}}